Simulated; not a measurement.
{"formula": "BaSrTe4", "space_group": "P4/nbm", "property": "lattice thermal conductivity", "of": {"temperature_K": 600}, "method": {"name": "the phonons' Boltzmann equation with three-phonon, four-phonon and isotope scattering, and wave-like tunnelling between branches, on forces from r²SCAN+rVV10", "program": "The DFT code, phono3py 4.13 and FourPhonon 1.3, with our own scripts for the force constants", "known_error": "In our tests near 300 K, some in PBEsol, crystals that were too anharmonic for this method or had imaginary modes came out at 0.3 to 4 times the measured value."}, "notes": ["Ba and Sr are ordered here on sites with like surroundings, over which a real sample may mix them at random. The conductivity is the ordered model's. Scattering by disorder is left out, so the disordered alloy's may be several times lower, above all where it mixes unlike masses.", "Wavevectors q are in the reciprocal axes of the conventional cell.", "The values leave out spin–orbit coupling.", "The remaining notes are on the crystal's structure and ground state.", "Without spin–orbit coupling, a narrow gap in r²SCAN+rVV10 of a compound of Sb, Te, Hg or Tl can be too wide as well as too narrow."], "caution": "Some of these results are doubtful; see the notes after them.", "values": {"conductivity_W_per_m_K": null}, "structure": {"origin_choice": 2, "cell": {"a": 7.109, "c": 8.662}, "sites": [["Ba", "2a", 0.25, 0.25, 0], ["Sr", "2b", 0.25, 0.25, 0.5], ["Te", "8m", 0.1113, 0.8887, 0.2623]], "relaxed_in": "r²SCAN+rVV10", "starting_structure": "a calculated one from the Alexandria database"}, "ground_state": {"method": "r²SCAN+rVV10", "program": "dft", "energy_above_hull_meV_per_atom": 14, "magnetic_order": "none"}, "notes_on_the_results": {"notes": ["The conductivity isn't settled, since in displacements as large as thermal motion's at 600 K the cubic forces are 32.6% of the harmonic ones, and we trust force constants of the lattice at rest only up to 30%. Its phonons' widths are on average 5.6% of their frequencies. The fitted force constants give no imaginary phonon.", "The solution itself came to 0.79 W/(m K), as a mean over directions. That and the figures below may be far off, and count as no values. In our tests, crystals that were too anharmonic mostly came out at 0.4 to 0.9 times their measured conductivities, but CuI at 4 times. The force constants were fitted to the forces in 76 randomly displaced supercells, with Born charges found by perturbation theory with r²SCAN.", "By direction, the solution came to 0.83 W/(m K) in the plane of a and b, and 0.71 along c.", "The heat capacity is 1.13 MJ/(m³ K). In displacements as large as classical thermal motion's, the cubic forces are 33% of the harmonic ones. The strongest bonds set that figure, which says little of a loosely held atom. Over all the modes, most of which carry little heat, the phonons' widths are on average 5.6% of their frequencies. Four-phonon collisions make 13% of the scattering of those that carry the heat.", "Half of the heat is carried by phonons below 35 cm⁻¹, and nine tenths below 77, in a spectrum that reaches 182 and whose widest gap runs from 146 to 173. Half is carried by free paths of over 8.0 nm, in modes that hold 1.7% of the heat capacity. Half is carried by phonons that are faster than 1.7 km/s, and half by those that live longer than 4.2 ps. These medians follow whichever modes still carry the heat, so more scattering can raise them.", "By frequency, 23% of the heat is carried below 20 cm⁻¹, and from there, in steps of 10 cm⁻¹, the shares are 16, 17, 15, 8, 6, 7, 3 and 2%, with 3% above 100. By branch, counted from the lowest at each wavevector, the first 6 carry 20, 17, 22, 7, 4 and 2%, and the other 30 together 28%.", "These are the 8 modes with the largest shares of the heat on this mesh of 729 wavevectors, each with its number of equivalent wavevectors, its frequency, speed and lifetime, and their joint share: branch 3 at q = (1/9, 0, 0), ×4, 17 cm⁻¹, 3.2 km/s, 33 ps, 5.4%; branch 1 at q = (1/9, 0, 1/9), ×8, 12 cm⁻¹, 1.8 km/s, 42 ps, 3.3%; branch 3 at q = (0, 0, 1/9), ×2, 13 cm⁻¹, 3.1 km/s, 53 ps, 3.1%; branch 3 at q = (1/9, 0, 1/9), ×8, 22 cm⁻¹, 3.1 km/s, 9.1 ps, 2.3%; branch 3 at q = (1/9, 1/9, 0), ×4, 28 cm⁻¹, 3.6 km/s, 12 ps, 2.2%; branch 2 at q = (1/9, 0, 0), ×4, 13 cm⁻¹, 2.5 km/s, 20 ps, 2.0%; branch 3 at q = (1/9, 1/9, 1/9), ×8, 30 cm⁻¹, 3.5 km/s, 7.3 ps, 2.0%; branch 2 at q = (1/9, 0, 1/9), ×8, 16 cm⁻¹, 2.3 km/s, 13 ps, 1.8%. The modes nearest Γ also stand for the longer waves that the mesh misses, so their shares, and those of the lowest frequencies, depend on the mesh.", "It would be 13% higher without four-phonon scattering, the same with one isotope of each element, and the same by relaxation times, which treat every collision as resisting the flow. Tunnelling between modes gives 19% of it, or 0.15 W/(m K), which is left out of the shares of the heat above. Our own correction for the longest sound waves, which phono3py's mesh samples poorly, gives 8% of the conductivity. In grains of 100 nm, whose walls scatter every phonon, it is 0.69 W/(m K), or 87% as much. That includes 0.15 W/(m K) of tunnelling, which was calculated again with the walls' scattering added to the modes' widths. Of the heat in those grains, tunnelling aside, half is carried below 41 cm⁻¹ and nine tenths below 80, and the lowest three branches carry 52%. With tunnelling, the conductivity within such a grain is 0.73 W/(m K) along a, 0.73 along b and 0.61 along c. Tunnelling isn't calculated again for the mean values without four-phonon scattering and with one isotope of each element, but is held at 0.15 W/(m K).", "By the fitted force constants, the lowest optical mode at Γ is 28 cm⁻¹, moving the atoms mostly perpendicular to c, with 81% of its kinetic energy on Te and 12% on Ba; and the lowest mode of the waves that double the cell, at Z, is 36 cm⁻¹, moving the atoms mostly perpendicular to c, with 82% of its kinetic energy on Te and 18% on Sr. Under 40 cm⁻¹ the fit can be off by tens of cm⁻¹, and can hide a weak instability. A mode can be low because its atoms are heavy, so these shares needn't show which atom is held most loosely.", "At 600 K its phonons are strongly damped. Heat then also shifts their frequencies, which is left out, and can change the value by a third or more.", "A separate calculation of its harmonic spectrum, by frozen waves, found no imaginary mode at its own wavevectors."]}, "run_times": {"this_property": ["Drawing of randomly displaced supercells: 1 s on 4 vCPUs (Intel Xeon).", "r²SCAN+rVV10 single point, 80 runs: from 9 s (36 atoms, 4 k-points) to 49 s (60 atoms, 12 k-points) on 16 vCPUs (AMD EPYC), summing to 25 min.", "r²SCAN DFPT permittivity and Born charges with their ground state (12 atoms, 54 k-points, further k-points of its own for the field's response): 56 s on 16 vCPUs (AMD EPYC).", "phono3py and FourPhonon, phonon Boltzmann transport with three-phonon scattering and randomly sampled four-phonon processes, after a fit of force constants to given forces (12 atoms, 729 three-phonon q-points): 2.4 min on 16 vCPUs (AMD EPYC).", "Together these used 7.5 vCPU-hours."]}}